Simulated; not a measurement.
{"formula": "Bi2Te2S", "space_group": "R-3m", "property": "dielectric response", "method": {"name": "r²SCAN perturbation theory for the field, and r²SCAN+rVV10 finite displacements for the vibrations, at 0 K", "program": "dft", "known_error": "In our tests of r²SCAN on salts of Pb or Bi, without spin–orbit coupling, the static permittivity was typically 17% from the measured one and up to 68% (12 crystals), and the electronic permittivity was typically 26% too low where it was over 10 (6 crystals)."}, "notes": ["The indices and the reflectance, at normal incidence, hold well below the gap and above the vibrations, and the polarisability is by Clausius and Mossotti's relation. A single permittivity is a mean over directions, and the single index and the reflectance follow from the mean electronic permittivity. The principal indices are listed lowest first, and the birefringence is their spread.", "Tensors have x along a and y in the plane of a and b, and a Born tensor is that of the atom at its site's listed position, with a row for each direction of the field.", "The listed frequencies are harmonic, at Γ and transverse, with each degenerate set given once. Stability away from Γ wasn't calculated.", "The remaining notes are on the crystal's structure and ground state.", "The ground state's two gaps alone don't show whether spin–orbit coupling has inverted the bands.", "Without spin–orbit coupling, the gap in r²SCAN+rVV10 of a compound of Pb, Bi or Po can be far wider than the real one, as it is in PbTe and Bi₂Te₃.", "With spin–orbit coupling a gap in r²SCAN+rVV10 is usually too narrow, unless the bands are inverted, so it needn't be nearer the real one than the gap without."], "caution": "Some of these results are doubtful; see the notes after them.", "structure": {"cell": {"a": 4.256, "c": 30.54}, "sites": [["Bi", "6c", 0, 0, 0.3901], ["Te", "6c", 0, 0, 0.2185], ["S", "3a", 0, 0, 0]], "relaxed_in": "r²SCAN+rVV10", "starting_structure": "a measured one from the Crystallography Open Database"}, "values": {"static_permittivity": 60.0, "electronic_permittivity": 17.8, "ionic_permittivity": 42.2, "refractive_index": 4.22, "principal_refractive_indices": [3.559, 4.513, 4.513], "birefringence": 0.953, "reflectance_below_the_gap": 0.38, "electronic_polarisability_Å3_per_formula_unit": 32.3, "static_permittivity_tensor": [[81.8, 0, 0], [0, 81.8, 0], [0, 0, 16.4]], "electronic_permittivity_tensor": [[20.4, 0, 0], [0, 20.4, 0], [0, 0, 12.7]], "born_charges_e": [{"site": "Bi", "mean": 5.02, "tensor": [[6.25, 0, 0], [0, 6.25, 0], [0, 0, 2.55]]}, {"site": "Te", "mean": -2.39, "tensor": [[-3.19, 0, 0], [0, -3.19, 0], [0, 0, -0.77]]}, {"site": "S", "mean": -5.27, "tensor": [[-6.12, 0, 0], [0, -6.12, 0], [0, 0, -3.56]]}], "infrared_active_frequencies_cm-1": [80, 148, 164, 203], "permittivity_that_each_adds": [36.5, 0.18, 4.42, 1.07], "other_optical_frequencies_cm-1": [36, 62, 112, 160], "highest_polar_longitudinal_frequency_cm-1": 228}, "ground_state": {"method": "r²SCAN+rVV10", "program": "dft", "energy_above_hull_meV_per_atom": 0, "magnetic_order": "none"}, "notes_on_the_results": {"notes": ["Of the 42.2 that the ions add to the mean permittivity, 36.5 comes from the vibration at 80 cm⁻¹ (kinetic energy 46% Te, 40% Bi and 14% S) and 4.42 from that at 164 cm⁻¹ (82% S and 18% Te). The polar vibrations' mean frequency, weighted by what each adds and taken over inverse squares, is 84 cm⁻¹.", "The lowest optical vibration's kinetic energy is 73% Bi and 27% Te, and the highest one's 95% S.", "Spin–orbit coupling more than halves the gap in r²SCAN+rVV10, so these values, which leave it out, may be far off.", "With so narrow a gap the electronic permittivity can be far off.", "The structure's symmetry forbids piezoelectricity.", "The remaining notes are on the crystal's structure and ground state.", "Learned potentials relaxed some other structures of this formula and put them higher, and DFT didn't calculate them, so one may still be lower."]}, "run_times": {"this_property": ["r²SCAN+rVV10 finite-difference Γ-point phonons with their ground state (5 atoms, 338 k-points): 2.9 min on 16 vCPUs (Intel Xeon).", "r²SCAN DFPT permittivity and Born charges with their ground state (5 atoms, 338 k-points, 3,136-point k-mesh for the field's response in a reduced basis): 10 min on 16 vCPUs (AMD EPYC).", "Together these used 3.5 vCPU-hours."]}}